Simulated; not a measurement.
{"formula": "MgPd2As", "space_group": "Pnma", "property": "plasma frequency and Fermi velocity", "method": {"name": "r²SCAN", "program": "The DFT code and BoltzTraP2 26.3.1", "known_error": "In our tests on 28 metals, its plasma frequencies missed the measured ones by 13% in the median and were mostly too high, most of all in the magnets Fe and FeSn, at 1.7 and 2.6 times the measured."}, "notes": ["BoltzTraP2 interpolated the bands from 12852 irreducible k-points. The sums over the Fermi surface are at 300 K, without spin–orbit coupling. The plasma frequency is Drude's, unscreened. All electrons are taken to have one mean free path λ, which isn't calculated. Correlations that make electrons heavier are left out."], "structure": {"cell": {"a": 6.653, "b": 7.117, "c": 5.626}, "sites": [["Mg", "4c", 0.0166, 0.25, 0.1552], ["Pd", "8d", 0.2013, 0.0486, 0.5711], ["As", "4c", 0.3743, 0.25, 0.8683]], "relaxed_in": "r²SCAN", "starting_structure": "a calculated one from the Alexandria database"}, "values": {"plasma_frequency_eV": 2.78, "rms_fermi_velocity_1e5_m_per_s": 4.27, "resistivity_times_mean_free_path_1e-16_ohm_m2": 29.0, "lowest_plasma_frequency_eV": 2.15, "highest_plasma_frequency_eV": 3.3, "resistivity_times_mean_free_path_along_best_axis_1e-16_ohm_m2": 20.2, "resistivity_times_mean_free_path_along_worst_axis_1e-16_ohm_m2": 46.3}, "ground_state": {"method": "r²SCAN", "program": "dft", "energy_above_hull_meV_per_atom": 15, "magnetic_order": "none"}, "notes_on_the_results": {"notes": ["The plasma frequency is 3.30 eV along b, 2.78 along c and 2.15 along a, with a root mean square of 2.78. On their own k-mesh, these sums have 0.27 states per eV and atom at the Fermi level.", "The resistivity times λ is 20.2 × 10⁻¹⁶ Ω m² along b, 31.0 along c and 46.3 along a, with a harmonic mean of 29.0."]}, "run_times": {"this_property": ["r²SCAN single point with band energies, 37 runs (16 atoms, 160 k-points): from 14 s (bands at 63 k-points) to 90 s (bands at 856 k-points) on 16 vCPUs, summing to 25 min.", "BoltzTraP2, band interpolation and Boltzmann transport, 5 runs (16 atoms, 7 bands): from 3 s (63 irreducible k-points) to 28 s (2,380 irreducible k-points) on 4 vCPUs (Intel Xeon), summing to 43 s.", "BoltzTraP2, band interpolation and Boltzmann transport, 2 runs (16 atoms, 7 bands): 2.0 min (6,384 irreducible k-points) and 11 min (12,852 irreducible k-points) on 32 vCPUs (Intel Xeon).", "Together these used 14 vCPU-hours."]}}